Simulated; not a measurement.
{"fragment": "Rh(CH2CHCHCH)Cp", "formula": "RhC9H10", "abbreviations": {"Cp": "cyclopentadienyl, C5H5"}, "face": "Rh(111)", "about": "Part of a network of reactions for the thermal atomic layer deposition of Rh on itself. The slab was cut from the crystal at rev-vdW-DF2's lattice (a = 3.811 Å), and is 6.6 Å thick, with its lowest 50% of atoms held. In rev-vdW-DF2's tests of this slab with Cl, CO and an adatom, a finer k-mesh than the energies' moved an energy of adsorption by up to 0.01 eV (0.6%), a wider cell (where the site was the same) by 0.04 eV (2.1%), and more held layers by 0.06 eV (3.0%), where the percentages are of those energies' mean size. The clean slab has no moment in rev-vdW-DF2, but r²SCAN+rVV10 has a magnetic state that is 3 meV an atom lower, which isn't used.", "method": "Plane-wave PAW DFT. rev-vdW-DF2 made the structures and vibrations, from starts that learned potentials proposed, and r²SCAN+rVV10, optB88-vdW and RPBE are single points on those structures. optB88-vdW is close kin to rev-vdW-DF2, so their agreement shows little, and RPBE has no dispersion, so it binds large fragments too weakly. A star marks what is adsorbed. Each fragment is alone in its cell on a clean face, where a film that grows is crowded and rough. Energies are electronic, with no zero-point energy unless they say so. The slab is Rh100, with its lowest 50 atoms held, in a cell of 1.57 nm² by 25 Å, with a dipole correction. Its k-mesh is 2×2 shifted for structures and 3×3 for energies, which are extrapolated from a Gaussian smearing of 0.2 eV. Each energy had a search for lower electronic states. rev-vdW-DF2's also tested for a magnet, and the other methods have spin only where it found one. Free molecules and solids were relaxed in rev-vdW-DF2 too, in cells and meshes of their own, and each method has one cutoff for them and the slab. Atoms count as bonded within 1.22 times the sum of their covalent radii plus 0.1 Å, and hollows of different stacking aren't told apart. Wavenumbers are with the slab held still, so by the reduced mass the stretch of a bond to one of its atoms is too low, by up to about half where that atom is much the lighter.", "search": "The learned potential PET-MAD relaxed 112 starts, which were made by docking it at random sites. It then tried 96 changes to the lowest. Another learned potential relaxed 144 more starts. DFT relaxed 4 of the proposed structures.", "known_errors": ["Against 9 binding energies of H, O and small molecules on Ru, Rh and Ir, derived from measurements, the mean absolute error was 0.33 eV (29% of the mean size) in rev-vdW-DF2, 0.49 (43%) in r²SCAN+rVV10, 0.33 (29%) in optB88-vdW and 0.29 (25%) in RPBE. In rev-vdW-DF2, all of them were too strong. RPBE's error is mostly that of NH₃ and two alkanes, which it binds too weakly or not at all. In rev-vdW-DF2, 7 differences between them of over 0.2 eV (0.61 on average) were 25% off, and 100% had the right sign. So rev-vdW-DF2 missed our pass mark (0.2 eV and 25%, with differences under 50% off and 85% right in sign). Trends between faces are barely tested. No measured case had a halogen, a precursor or a large ligand, or was on Mo or a compound.", "In all 26 whole reactions that were checked against tabulated enthalpies (of metal halides, carbonyls and RuO₄), all four methods put the way from the gaseous precursor to the film too far uphill, by a mean 1.6 to 1.9 eV a molecule (47% to 57% of the mean size). Their spread doesn't show this error, and how it's shared among the steps is unknown.", "A random 75 early fragments were searched again, about three times as hard and from another seed. In rev-vdW-DF2 that found a state over 0.1 eV lower (3% of a mean formation energy) in 6 of them, by at most 0.8 eV. The larger ones among them had had about 50 to 65 starts on PET-MAD, where later ones have 112."], "first_starts_that_became_something_else_on_PET-MAD": {"Rh(CH2CCHCH)(Cp)* + H*": 4, "Rh(cyclo[CCHCHCHCH])(CH2CHCHCH)* + H*": 3, "Rh(CH2CHCCH)(Cp)* + H*": 1, "Rh(CHCHCHCH)(Cp)* + H*": 1, "others": 2}, "formation_energy_eV": {"reaction": "Rh(solid) + 9 CH4(g) → Rh(CH2CHCHCH)(Cp)* + 13 H2(g)", "rev-vdW-DF2": 7.92, "r²SCAN+rVV10": 8.74, "optB88-vdW": 7.94, "RPBE": 10.87, "range": "2.95 eV, 33% of their mean size (0.82 eV without RPBE)", "signs": "agree"}, "in_rev-vdW-DF2": {"bonded": "Rh to 3 Rh; C to 2 Rh; C to 1 Rh (×3)", "bonds_to_the_slab_Å": {"Rh1–Rh(s)": [2.59, 2.6, 2.67], "C12–Rh(s)": [2.28, 2.38], "C14–Rh(s)": [2.13], "C16–Rh(s)": [2.18], "C18–Rh(s)": [2.17]}, "own_bonds_Å": {"Rh1–C2": 2.25, "Rh1–C4": 2.21, "C2–C4": 1.43, "Rh1–C6": 2.21, "C4–C6": 1.44, "Rh1–C8": 2.25, "C6–C8": 1.43, "Rh1–C10": 2.27, "C2–C10": 1.43, "C8–C10": 1.43, "Rh1–C12": 2.07, "C12–C14": 1.44, "C14–C16": 1.47, "C16–C18": 1.42}, "bader_charge_e": 0.01, "bader_charges_e": {"Rh1": 0.35, "C2": -0.07, "C4": -0.08, "C6": -0.08, "C8": -0.08, "C10": -0.09, "C12": -0.26, "C14": -0.08, "C16": -0.08, "C18": -0.1}, "work_function_eV": {"clean": 5.42, "with_it": 4.4}, "d_band_centre_of_the_bonded_atoms_when_clean_eV": -1.77, "largest_move_of_a_slab_atom_Å": 0.21, "wavenumbers_cm-1": "43 47 61 90 109 111 147 160 276 298 316 325 337 361 427 462 498 545 555 559 721 782 795 801 803 810 812 856 871 881 881 901 923 985 993 1037 1038 1050 1100 1156 1178 1191 1243 1267 1327 1330 1387 1398 1403 1452 2948 2982 2997 3010 3089 3122 3132 3140 3145 3153", "poses_and_their_eV_above_it_on_the_structures_mesh": [["Rh to 3 Rh; C to 2 Rh; C to 1 Rh (×3)", 0.0], ["Rh to 3 Rh; C to 2 Rh; H to 1 Rh; C to 1 Rh (×3)", 0.03], ["Rh to 3 Rh; C to 1 Rh (×4)", 0.11]], "structure_Å": "Rh1 0.00 0.00 2.12; C2 0.98 1.43 3.55; H3 1.94 1.91 3.34; C4 0.79 0.17 4.18; H5 1.57 -0.49 4.55; C6 -0.63 -0.09 4.24; H7 -1.10 -0.96 4.67; C8 -1.30 1.03 3.64; H9 -2.37 1.14 3.52; C10 -0.30 1.97 3.22; H11 -0.49 2.92 2.74; C12 0.43 -2.02 1.97; H13 1.41 -2.29 2.39; C14 -0.57 -3.05 2.17; H15 -0.24 -3.98 2.65; C16 -2.01 -2.78 2.20; H17 -2.30 -1.75 2.42; C18 -2.99 -3.79 2.29; H19 -3.99 -3.54 2.67; H20 -2.69 -4.83 2.47; Rh(s) 1.31 -0.89 0.07; Rh(s) -0.06 1.48 -0.01; Rh(s) -1.43 -0.83 0.03; Rh(s) -0.05 -3.23 0.10; Rh(s) -2.79 -3.23 0.21"}, "run_times": ["a search for a fragment's poses with the learned potential PET-MAD (120 atoms): 1,508 s on 16 vCPUs (Intel Xeon).", "relaxations with a learned potential, and not DFT (120 atoms): 31 s on one shared H100.", "rev-vdW-DF2 relaxation of a slab, 5 runs (100 to 120 atoms): 59 to 1,233 s each on 16 vCPUs (AMD EPYC, Intel Xeon).", "rev-vdW-DF2 single point on a slab, with a search for lower electronic states, 3 runs (100 to 120 atoms): 37 to 880 s each on 16 vCPUs (AMD EPYC).", "r²SCAN+rVV10 single point on a slab, with a search for lower electronic states, 2 runs (100 to 120 atoms): 352 to 405 s each on 16 vCPUs (AMD EPYC).", "optB88-vdW single point on a slab, with a search for lower electronic states, 2 runs (100 to 120 atoms): 75 to 133 s each on 16 vCPUs (AMD EPYC).", "RPBE single point on a slab, with a search for lower electronic states, 2 runs (100 to 120 atoms): 57 to 109 s each on 16 vCPUs (AMD EPYC).", "rev-vdW-DF2 force constants of an adsorbate by finite differences in the DFT code, 4 runs (120 atoms): 1,027 to 3,392 s each on 16 vCPUs (AMD EPYC, Intel Xeon)."]}